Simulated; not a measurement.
{"formula": "Ag3Co2Cl8", "space_group": "C2/m", "property": "relaxed structure and formation energy", "method": {"name": "r²SCAN+U (U = 2.3 eV on Co)", "program": "dft", "known_error": "On oxides and halides with a U in our tests, it missed measured formation enthalpies by 0.03 eV per atom and volumes by 1% on average. Its competing phases and elements may have used any of our builds. Put on one zero, their energies agreed within 0.13 meV per atom in nine of ten, but about one magnetic run in fifty ended in another state."}, "notes": ["A learned potential took the relaxation's first steps, and DFT finished it. No distortion of lower symmetry was looked for, except any that an order of spins or orbitals brings, so the crystal may be unstable against one.", "The hull is built from a list of measured and predicted phases of these elements, in the same method. Most of those were relaxed by a learned potential and then loosely by DFT, which in a few left the potential's cell as it was.", "The energies of the metals with a U, and of O₂, F₂ and Cl₂, each have a shift that is fitted to measured formation enthalpies.", "The states at the Fermi level are averaged over about 0.1 eV.", "A label such as Ag1 counts that element's sites, in the structure's order.", "The formation energy is relative to fcc Ag, Co's fitted energy and Cl₂'s fitted energy.", "Our list of phases has no other structure of this formula, so none was compared.", "r²SCAN+U can choose the wrong magnetic order, or give one to a crystal that really has none."], "caution": "Some of these results are doubtful; see the notes after them.", "structure": {"cell": {"a": 12.575, "b": 7.822, "c": 6.548, "beta": 107.82}, "sites": [["Ag", "2a", 0, 0, 0], ["Ag", "4h", 0, 0.2798, 0.5], ["Co", "4i", 0.3153, 0, 0.8637], ["Cl", "4i", 0.1232, 0, 0.737], ["Cl", "4i", 0.3584, 0, 0.2262], ["Cl", "8j", 0.1223, 0.2587, 0.2571]], "relaxed_in": "r²SCAN+U (U = 2.3 eV on Co)", "before_relaxation": {"source": "a calculated one from the Alexandria database", "space_group": "C2/m", "cell": {"a": 12.732, "b": 7.747, "c": 6.7, "beta": 108.74}, "sites": [["Ag", "2a", 0, 0, 0], ["Ag", "4h", 0, 0.2869, 0.5], ["Co", "4i", 0.313, 0, 0.8641], ["Cl", "4i", 0.1262, 0, 0.736], ["Cl", "4i", 0.3549, 0, 0.2115], ["Cl", "8j", 0.1243, 0.2638, 0.2501]]}}, "values": {"formation_energy_eV_per_atom": -0.774, "energy_above_hull_meV_per_atom": 52, "band_gap_eV": 0.0, "states_at_fermi_level_per_eV_per_atom": 0.54, "unenhanced_sommerfeld_coefficient_mJ_per_K2_per_mol_of_atoms": 1.26, "density_g_per_cm3": 3.93, "volume_Å3_per_atom": 23.58, "magnetic_order": "ferromagnetic", "kind_of_order_is_decided_in_this_method": true, "net_moment_μB_per_formula_unit": 5.11, "dimensions_of_bonding": 3, "is_polar": false, "nearest_neighbours_Å": {"Co–Cl": 2.27, "Ag–Cl": 2.53}, "neighbours": {"Ag1": "6 Cl (2 at 2.65 and 4 at 2.78 Å) [AgCl₆ octahedron, angles 86 to 94°]", "Ag2": "6 Cl (2 at 2.53, 2 at 2.72 and 2 at 2.85 Å) [AgCl₆ octahedron, uneven bonds, angles 80 to 101°]", "Co": "4 Cl (1 at 2.27, 2 at 2.28 and 1 at 2.30 Å) [CoCl₄ tetrahedron, angles 105 to 112°]", "Cl1": "1 Co at 2.30 Å and 3 Ag (1 at 2.65 and 2 at 2.85 Å)", "Cl2": "1 Co at 2.27 Å and 2 Ag at 2.72 Å", "Cl3": "1 Co at 2.28 Å and 2 Ag at 2.53 and 2.78 Å"}, "shortest_distances_of_other_pairs_Å": {"Ag–Ag": 3.44}, "lowest_mixture_of_other_formulas": [{"formula": "Ag3Cl4", "space_group": "P-1", "share_of_atoms": 0.538, "formation_energy_eV_per_atom": -0.613, "structure_is_by_analogy": true}, {"formula": "CoCl2", "space_group": "R-3m", "share_of_atoms": 0.462, "formation_energy_eV_per_atom": -1.074, "structure_is_from": "the Materials Project"}], "energy_above_that_mixture_meV_per_atom": 52}, "notes_on_the_results": {"notes": ["Through its 6 Cl, each Ag shares edges with 4 Ag, and corners with 6 Co. Through its 4 Cl, Co shares corners with 9 Ag.", "Occupations of the d shells' natural orbitals, out of 1 for each spin, with U = 2.3 eV on Co: Co, majority 1.00 × 2, 0.99 × 3 and minority 0.99 × 2, 0.12, 0.11 × 2.", "The electrons with a U may settle in several states, and this is the lowest that a search found in this cell.", "The crystal comes out as a metal with its U, which suits insulators: a U favours moments, and an order of charges or orbitals that would open a gap can be missed."]}, "run_times": {"relaxation_and_ground_state": ["The learned potential PET-OMat, first guess at the structure, which DFT may not use (13 atoms): 8 s on 4 vCPUs (Intel Xeon).", "r²SCAN+U single point, 11 runs (13 atoms): from 22 s (30 k-points, spin-polarised) to 60 s (64 k-points, spin-polarised, light settings) on 4 vCPUs (Intel Xeon), summing to 6.5 min.", "r²SCAN+U single point, 10 runs (spin-polarised): from 17 s to 1.7 min (both of those: 26 atoms, 32 k-points, light settings) on 16 vCPUs (Intel Xeon), summing to 6.7 min.", "r²SCAN+U search for the lowest filling of the orbitals, 2 runs (13 atoms, spin-polarised, light settings): 20 s (8 k-points) and 44 s (9 k-points) on 4 vCPUs (Intel Xeon).", "r²SCAN+U relaxation (13 atoms, 126 k-points, spin-polarised, 7 steps): 65 s on 16 vCPUs (Intel Xeon).", "r²SCAN+U single point with band energies, 2 runs (13 atoms, 336 k-points, spin-polarised): 67 s (bands at 10 k-points) and 1.8 min (bands at 218 k-points) on 16 vCPUs (Intel Xeon).", "Together these used 3.4 vCPU-hours."]}}